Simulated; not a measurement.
{"formula": "Mn5Rh6Si", "space_group": "Immm", "property": "Bader charges", "method": {"name": "r²SCAN, with Bader's analysis of the density", "program": "our DFT code", "known_error": "In our tests on over 100 crystals, our DFT code's and VASP's mean charges of an element differed by 0.01 e in the median, and by about 0.3 e at most, in perchlorates, where our DFT code's match a calculation with all the electrons."}, "notes": ["Sites are numbered by element in the order of the structure's list, and are given only where an element's atoms differ by 0.05 e or more.", "A Bader charge is not an oxidation state: in a salt it's usually smaller, and in an alloy it also counts how the atoms share the space.", "Our own script averages the atoms' charges, and gives any maximum of the density on a bond between two like atoms of a non-metal or metalloid to those atoms.", "Electrons between the atoms, as in an electride, count as an atom's unless the density has a maximum there.", "The remaining notes are on the crystal's structure and ground state.", "r²SCAN can give a metal moments that are too large, or that the real one lacks, and can choose the wrong order.", "r²SCAN's large moments on Mn made several metals' volumes over 5% too large in our tests."], "caution": "The crystal's structure or ground state is in some doubt; see the notes after the results.", "structure": {"cell": {"a": 4.213, "b": 6.175, "c": 12.661}, "sites": [["Mn", "2a", 0, 0, 0], ["Mn", "4i", 0, 0, 0.3253], ["Mn", "4j", 0.5, 0, 0.1622], ["Rh", "4h", 0, 0.2282, 0.5], ["Rh", "8l", 0, 0.2599, 0.1613], ["Si", "2d", 0.5, 0, 0.5]], "relaxed_in": "r²SCAN", "starting_structure": "a calculated one from the Alexandria database"}, "values": {"mean_charges_e": {"Mn": 0.83, "Rh": -0.8, "Si": 0.68}, "charges_of_unlike_sites_e": {"Rh1": -0.76, "Rh2": -0.82}, "mean_basin_volumes_Å3": {"Mn": 10.3, "Rh": 17.0, "Si": 10.7}}, "ground_state": {"method": "r²SCAN", "program": "our DFT code", "energy_above_hull_meV_per_atom": 0, "magnetic_order": "antiferromagnetic"}, "notes_on_the_results": {"notes": ["The remaining notes are on the crystal's structure and ground state.", "In its magnetic order, a distortion shifts atoms by up to 0.02 Å, which is averaged out in the structure that is given."]}, "run_times": {"this_property": ["Our DFT code, r²SCAN single point with Bader charges (24 atoms, 288 k-points, spin-polarised): 1.7 min on 16 vCPUs (AMD EPYC)."]}}